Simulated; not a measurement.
{"material": "Ni(001) on BaSO₄(001) (baryte structure)", "family": "metal films on oxides and halides", "design": {"metal": "Ni(001)", "substrate": "BaSO4(001)"}, "interface": "Ni(001) on BaSO₄(001) (baryte structure)", "metal_structure": "fcc", "model": "A clean film on a clean face, at 0 K. It is strained to a common cell with at least six of its atoms to a layer, and never to a smaller one or a multiple of that, even where the two lattices match, so it usually meets the face at many different sites. The work of adhesion is the work to part them, or twice the metal's surface energy if that is less. The contact angle follows from it by the Young–Dupré equation.", "method": "r²SCAN+rVV10 with PAW at 450 eV, in the DFT code. The learned potential PET-MAD searched for the face's reconstruction and the film's placing, and DFT relaxed the lowest that it found, with the ceramic's lower half held and the film's outer layers rigid. There is no dipole correction. Each material's crystal and surface energy, and an insulator's band edges, were calculated once beforehand, and aren't among this design's timed runs.", "check_against_measurements": {"summary": "The work of adhesion was compared with published wetting, mostly read at second hand (Harding 1970, Ogino 1973, Li 1992, Gladkikh 2015, and others). Nearly all is of liquid drops, whose works were divided by 0.78, the median ratio of the liquids' measured tensions to the calculated surface energies. On 46 pairs, changes were 0.73 J/m² off, against 0.84 for predicting none, but changes of substrate alone were no better than predicting none, and Fe, Co and Ni on silica came out about 1 J/m² too low. So the least change is supported only for a change of metal. A single contact angle, fitted to all pairs, does better, at 0.60. Pairs that reacted in the laboratory were left out, though some are allowed here, such as Ti on MgO. The angle was not scored, and the height and the barrier are unchecked. Three pairs that were found later, on Y₂O₃ and BaTiO₃, were missed by 0.4 to 0.6 J/m², and leave those figures nearly as they are. Only 16 of the listed crystals were compared, so the rest are unchecked, as are films of Sb, Bi and compounds.", "properties": {"work of adhesion": {"bar": "missed, with an error in a change of 0.73 J/m² where at most 0.45 was allowed, and 73% of signs right where 80% were needed", "least_change_taken_as_resolved": "0.8 J/m²"}}, "failed": {"a work of adhesion's change between two substrates": "an error in a change of 0.68 J/m², against a bar of 0.45 and 0.60 for predicting no change"}}, "warnings": ["The pair was screened for reactions by a potential with no spin, which can miss this metal's."], "work_of_adhesion_J_per_m2": 0.67, "work_to_part_J_per_m2": 0.67, "work_to_part_before_sides_relax_J_per_m2": 0.78, "work_to_part_by_PET_MAD_J_per_m2": 0.41, "given_back_as_sides_relax_J_per_m2": {"film": 0.08, "ceramic": 0.03}, "contact_angle_degrees": 140, "metal_surface_energy_J_per_m2": 2.91, "ceramic_surface_energy_mean_of_both_faces_J_per_m2": 0.53, "first_layer_above_highest_ceramic_atom_angstrom": 2.1, "first_layer_to_nearest_ceramic_atom": {"Ni–O": {"least_angstrom": 2.05, "mean_angstrom": 2.91, "film_atoms": 8, "film_atoms_near_the_least": 2, "near_means_within_angstrom": 0.35}, "Ni–Ba": {"least_angstrom": 3.08, "mean_angstrom": 3.9, "film_atoms": 8, "film_atoms_near_the_least": 1, "near_means_within_angstrom": 0.35}, "Ni–S": {"least_angstrom": 3.28, "mean_angstrom": 3.91, "film_atoms": 8, "film_atoms_near_the_least": 4, "near_means_within_angstrom": 0.35}}, "in_the_top_angstrom_of_a_cell_of_the_bare_face": "3 O, 1 Ba and 1 S", "area_angstrom2": 47.8, "film_principal_strains": [0.0624, -0.0629], "angle_as_laid_between_film_shortest_in_plane_bond_and_face_shortest_repeat_degrees": 28.6, "k_mesh": [5, 3, 1], "electron_barrier_with_HSE06_edges_eV": 3.86, "ceramic_HSE06_gap_on_its_mesh_eV": 8.26, "barrier_range_over_the_middle_atoms_eV": 0.18, "barrier_definition": "The bulk's HSE06 conduction edge, lined up on the electrostatic potential at the slab's middle atoms, less the slab's r²SCAN+rVV10 Fermi level. The range is the span of those atoms' line-ups. That span is between single sites of a thin, relaxed slab, and isn't the mean's error. In 173 test designs the innermost atoms alone moved the mean by at most about 0.25 eV.", "bulk_HSE06_and_r2SCAN_edges_seconds_on_16_CPUs": 94, "crystals": ["BaSO₄ is indexed in Pnma, with a = 8.848 Å, b = 5.408 Å, c = 7.126 Å, as DFT relaxed it. It started from the Crystallography Open Database's entry 8107510, which PET-MAD relaxed first."], "structure_relaxed_by_PET_MAD": {"cell_angstrom": [[0.0, 5.408, 0.0], [-8.848, 0.0, 0.0], [0.0, 0.0, 31.727]], "elements": ["O", "O", "Ba", "O", "O", "S", "S", "O", "O", "Ba", "O", "O", "O", "O", "Ba", "O", "O", "S", "S", "O", "O", "Ba", "O", "O", "O", "O", "Ba", "O", "O", "S", "S", "O", "O", "Ba", "O", "O", "O", "O", "Ba", "O", "O", "S", "S", "O", "O", "Ba", "O", "O", "Ni", "Ni", "Ni", "Ni", "Ni", "Ni", "Ni", "Ni", "Ni", "Ni", "Ni", "Ni", "Ni", "Ni", "Ni", "Ni", "Ni", "Ni", "Ni", "Ni", "Ni", "Ni", "Ni", "Ni", "Ni", "Ni", "Ni", "Ni", "Ni", "Ni", "Ni", "Ni"], "positions_angstrom": [[-7.122, 1.111, 5.5], [-0.708, 0.878, 5.826], [-6.027, 3.875, 6.414], [-3.839, 0.068, 6.521], [-3.685, 2.506, 6.386], [-8.257, 1.113, 6.445], [-3.863, 1.338, 7.285], [-8.02, 0.027, 7.463], [-8.248, 2.423, 7.187], [-1.658, 4.076, 7.543], [-5.173, 1.474, 7.966], [-2.744, 1.321, 8.265], [-6.094, 4.061, 9.077], [-3.669, 4.02, 9.445], [-7.23, 1.331, 9.808], [-0.738, 5.271, 10.01], [-0.707, 2.868, 10.0], [-4.996, 4.044, 10.074], [-0.574, 4.069, 10.877], [-5.129, 5.255, 10.929], [-5.162, 2.846, 10.94], [-2.798, 1.37, 11.076], [-8.092, 4.083, 11.498], [-1.666, 4.056, 11.875], [-7.226, 1.341, 12.693], [-0.803, 1.359, 13.09], [-6.09, 4.084, 13.375], [-3.736, 0.174, 13.625], [-3.746, 2.589, 13.616], [-8.312, 1.367, 13.694], [-3.862, 1.384, 14.479], [-8.167, 0.18, 14.598], [-8.152, 2.588, 14.543], [-1.654, 4.073, 14.638], [-5.168, 1.38, 15.156], [-2.738, 1.399, 15.454], [-6.13, 4.097, 16.363], [-3.7, 4.228, 16.714], [-7.152, 1.421, 16.961], [-0.482, 5.265, 17.624], [-0.726, 2.898, 17.166], [-5.027, 4.092, 17.36], [-0.561, 3.917, 18.228], [-5.227, 5.242, 18.288], [-5.078, 2.814, 18.115], [-2.885, 1.261, 18.154], [-8.174, 3.594, 18.986], [-1.797, 3.86, 19.079], [-8.826, 5.603, 21.158], [-7.657, 3.587, 20.934], [-6.667, 6.889, 21.114], [-12.139, 6.283, 21.176], [-11.115, 4.202, 20.978], [-9.992, 7.548, 21.163], [-14.247, 4.962, 20.998], [-13.352, 8.228, 21.084], [-8.279, 7.277, 22.779], [-7.164, 5.226, 22.755], [-6.116, 3.211, 22.736], [-11.624, 7.949, 22.788], [-10.511, 5.884, 22.798], [-9.387, 3.877, 22.735], [-13.844, 6.581, 22.791], [-12.714, 4.546, 22.749], [-8.849, 5.568, 24.493], [-7.743, 3.54, 24.493], [-6.637, 6.92, 24.493], [-12.167, 6.244, 24.493], [-11.061, 4.216, 24.493], [-9.955, 7.596, 24.493], [-14.379, 4.892, 24.493], [-13.273, 8.272, 24.493], [-8.296, 7.258, 26.227], [-7.19, 5.23, 26.227], [-6.084, 3.202, 26.227], [-11.614, 7.934, 26.227], [-10.508, 5.906, 26.227], [-9.402, 3.878, 26.227], [-13.826, 6.582, 26.227], [-12.72, 4.554, 26.227]]}, "structure_relaxed_by_DFT": {"cell_angstrom": [[0.0, 5.408, 0.0], [-8.848, 0.0, 0.0], [0.0, 0.0, 31.727]], "elements": ["O", "O", "Ba", "O", "O", "S", "S", "O", "O", "Ba", "O", "O", "O", "O", "Ba", "O", "O", "S", "S", "O", "O", "Ba", "O", "O", "O", "O", "Ba", "O", "O", "S", "S", "O", "O", "Ba", "O", "O", "O", "O", "Ba", "O", "O", "S", "S", "O", "O", "Ba", "O", "O", "Ni", "Ni", "Ni", "Ni", "Ni", "Ni", "Ni", "Ni", "Ni", "Ni", "Ni", "Ni", "Ni", "Ni", "Ni", "Ni", "Ni", "Ni", "Ni", "Ni", "Ni", "Ni", "Ni", "Ni", "Ni", "Ni", "Ni", "Ni", "Ni", "Ni", "Ni", "Ni"], "positions_angstrom": [[-7.122, 1.111, 5.5], [-0.708, 0.878, 5.826], [-6.027, 3.875, 6.414], [-3.839, 0.068, 6.521], [-3.685, 2.506, 6.386], [-8.257, 1.113, 6.445], [-3.863, 1.338, 7.285], [-8.02, 0.027, 7.463], [-8.248, 2.423, 7.187], [-1.658, 4.076, 7.543], [-5.173, 1.474, 7.966], [-2.744, 1.321, 8.265], [-6.094, 4.061, 9.077], [-3.669, 4.02, 9.445], [-7.23, 1.331, 9.808], [-0.738, 5.271, 10.01], [-0.707, 2.868, 10.0], [-4.996, 4.044, 10.074], [-0.574, 4.069, 10.877], [-5.129, 5.255, 10.929], [-5.162, 2.846, 10.94], [-2.798, 1.37, 11.076], [-8.092, 4.083, 11.498], [-1.666, 4.056, 11.875], [-7.184, 1.349, 12.644], [-0.762, 1.361, 12.993], [-6.066, 4.08, 13.407], [-3.711, 0.17, 13.551], [-3.729, 2.578, 13.562], [-8.287, 1.367, 13.631], [-3.848, 1.369, 14.422], [-8.153, 0.175, 14.521], [-8.143, 2.579, 14.487], [-1.64, 4.067, 14.658], [-5.159, 1.354, 15.085], [-2.724, 1.379, 15.39], [-6.166, 4.046, 16.227], [-3.726, 4.173, 16.499], [-7.179, 1.366, 16.994], [-0.606, 5.181, 17.3], [-0.751, 2.779, 17.092], [-5.03, 4.056, 17.19], [-0.607, 3.902, 18.055], [-5.2, 5.224, 18.09], [-5.067, 2.795, 17.965], [-2.894, 1.224, 18.119], [-8.186, 3.735, 18.798], [-1.817, 3.882, 18.931], [-8.793, 5.622, 21.09], [-7.756, 3.526, 20.835], [-6.624, 6.917, 21.067], [-12.166, 6.27, 21.148], [-11.047, 4.251, 20.908], [-9.997, 7.552, 21.115], [-14.34, 4.917, 21.025], [-13.282, 8.268, 21.072], [-8.27, 7.288, 22.726], [-7.174, 5.23, 22.716], [-6.116, 3.213, 22.698], [-11.605, 7.957, 22.75], [-10.491, 5.898, 22.745], [-9.379, 3.89, 22.694], [-13.84, 6.587, 22.751], [-12.703, 4.552, 22.722], [-8.841, 5.576, 24.486], [-7.735, 3.548, 24.486], [-6.629, 6.928, 24.486], [-12.159, 6.252, 24.486], [-11.053, 4.224, 24.486], [-9.947, 7.604, 24.486], [-14.371, 4.9, 24.486], [-13.265, 8.28, 24.486], [-8.288, 7.266, 26.22], [-7.182, 5.238, 26.22], [-6.076, 3.21, 26.22], [-11.606, 7.942, 26.22], [-10.5, 5.914, 26.22], [-9.394, 3.886, 26.22], [-13.818, 6.59, 26.22], [-12.712, 4.562, 26.22]]}, "run_times": ["search of a film's placings with PET-MAD (80 atoms): 56 s on 16 vCPUs (Intel Xeon).", "r²SCAN+rVV10 relaxation of a slab, 5 runs (32 to 80 atoms): 45 to 1,460 s each on 16 vCPUs (AMD EPYC, Intel Xeon).", "r²SCAN+rVV10 levels of a slab (80 atoms): 174 s on 16 vCPUs (AMD EPYC)."]}